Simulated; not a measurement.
{"formula": "Y6AlBi2", "space_group": "P-62m", "property": "Bader charges", "method": {"name": "r²SCAN+rVV10, with Bader's analysis of the density", "program": "our DFT code", "known_error": "In our tests on over 100 crystals, our DFT code's and VASP's mean charges of an element differed by 0.01 e in the median, and by about 0.3 e at most, in perchlorates, where our DFT code's match a calculation with all the electrons."}, "notes": ["Sites are numbered by element in the order of the structure's list, and are given only where an element's atoms differ by 0.05 e or more.", "A Bader charge is not an oxidation state: in a salt it's usually smaller, and in an alloy it also counts how the atoms share the space.", "Our own script averages the atoms' charges, and gives any maximum of the density on a bond between two like atoms of a non-metal or metalloid to those atoms.", "Electrons between the atoms, as in an electride, count as an atom's unless the density has a maximum there.", "The values leave out spin–orbit coupling.", "The remaining notes are on the crystal's structure and ground state.", "r²SCAN+rVV10 can give a metal moments that are too large, or that the real one lacks, and can choose the wrong order."], "values": {"mean_charges_e": {"Y": 1.18, "Al": -2.74, "Bi": -2.16}, "charges_of_unlike_sites_e": {"Y1": 1.21, "Y2": 1.14}, "mean_basin_volumes_Å3": {"Y": 21.5, "Al": 40.6, "Bi": 45.8}}, "structure": {"cell": {"a": 8.225, "c": 4.462}, "sites": [["Y", "3f", 0.4046, 0, 0], ["Y", "3g", 0.7578, 0, 0.5], ["Al", "1a", 0, 0, 0], ["Bi", "2d", "1/3", "2/3", 0.5]], "relaxed_in": "r²SCAN+rVV10", "starting_structure": "a calculated one from the Alexandria database"}, "ground_state": {"method": "r²SCAN+rVV10", "program": "our DFT code", "energy_above_hull_meV_per_atom": 0, "magnetic_order": "ferromagnetic"}, "run_times": {"this_property": ["Our DFT code, r²SCAN+rVV10 single point with Bader charges (9 atoms, 396 k-points, spin-polarised): 45 s on 16 vCPUs (AMD EPYC)."]}}